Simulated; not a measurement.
{"formula": "Zn3Al2SeS5", "space_group": "R3", "property": "Seebeck coefficient against doping and temperature", "of": {"carriers": "electrons"}, "method": {"name": "Boltzmann equation at a constant relaxation time, on HSE06's bands with spin–orbit coupling, as our own script fitted them to its levels and r²SCAN's", "program": "The DFT code and BoltzTraP2 26.3.1", "known_error": "In our only tests with gaps over 1 eV in r²SCAN, on three oxides and TiCoSb, whose gaps reach 2.2 eV, it fell short of all 14 measured coefficients, typically by a third."}, "notes": ["BoltzTraP2 interpolated the bands from 186 k-points that symmetry leaves distinct, and misses further points near the edges by about 1 meV.", "Each mass is that of one parabolic band with as many electrons and the same conductivity or Seebeck coefficient.", "The values without an axis are for grains of all orientations side by side.", "While one sign of carrier conducts, the coefficient depends on how the relaxation time changes with energy, and not on its length. The second set of values has scattering in proportion to the density of states, which in doped crystals missed measurements by more, nearly always falling short, and sometimes had the wrong sign.", "Doping only moves the Fermi level in the static crystal's bands, which is crude at 10²¹ per cm³. Phonon drag and polarons are left out, and whether the crystal can be so doped or so heated isn't calculated.", "The remaining notes are on the crystal's structure and ground state.", "The gap in r²SCAN is typically 20 to 30% too narrow, by our tests."], "caution": "Some of these results are doubtful; see the notes after them.", "values": {"net_doping_per_cm3": [1e+18, 1e+19, 1e+20, 1e+21], "seebeck_coefficient_microvolt_per_K": {"300 K": [-305, -129, -36, null], "600 K": [-397, -208, -88, null], "900 K": [-468, -277, -146, null]}, "seebeck_coefficient_with_scattering_by_density_of_states_microvolt_per_K": {"300 K": [-257, -92, -13, null], "600 K": [-343, -158, -21, null], "900 K": [-395, -203, -42, null]}, "seebeck_coefficient_by_axis_microvolt_per_K": {"a": {"300 K": [-305, -129, -36, null], "600 K": [-396, -208, -87, null], "900 K": [-468, -277, -145, null]}, "c": {"300 K": [-305, -129, -36, null], "600 K": [-397, -208, -89, null], "900 K": [-469, -279, -148, null]}}, "conductivity_over_relaxation_time_1e18_per_ohm_m_s": {"300 K": [0.12, 1.2, 9.8, null], "600 K": [0.11, 1.1, 9.5, null], "900 K": [0.1, 1.0, 8.7, null]}, "conductivity_over_relaxation_time_by_axis_1e18_per_ohm_m_s": {"a": {"300 K": [0.12, 1.2, 9.8, null], "600 K": [0.11, 1.1, 9.4, null], "900 K": [0.1, 1.0, 8.7, null]}, "c": {"300 K": [0.12, 1.2, 9.9, null], "600 K": [0.11, 1.1, 9.6, null], "900 K": [0.11, 1.0, 8.9, null]}}, "fermi_level_above_the_conduction_band_bottom_eV": {"300 K": [-0.02, 0.06, 0.31, null], "600 K": [-0.11, 0.03, 0.29, null], "900 K": [-0.22, -0.02, 0.24, null]}, "conductivity_mass_in_electron_masses": {"300 K": [0.24, 0.24, 0.29, null], "600 K": [0.25, 0.25, 0.3, null], "900 K": [0.27, 0.27, 0.32, null]}, "seebeck_mass_in_electron_masses": {"300 K": [0.23, 0.23, 0.26, null], "600 K": [0.24, 0.24, 0.33, null], "900 K": [0.27, 0.28, 0.42, null]}, "highest_power_factor_over_relaxation_time_1e10_W_per_m_K2_s": {"300 K": 9.8, "600 K": 28, "900 K": 44}, "doping_at_that_power_factor_per_cm3": {"300 K": 4e+20, "600 K": 5e+20, "900 K": 6e+20}, "seebeck_coefficient_at_that_power_factor_microvolt_per_K": {"300 K": -57, "600 K": -91, "900 K": -109}, "with_a_coefficient_of_at_least_100_microvolt_per_K": {"highest_power_factor_over_relaxation_time_1e10_W_per_m_K2_s": {"300 K": 1.9, "600 K": 6.0}, "doping_at_that_power_factor_per_cm3": {"300 K": 9e+18, "600 K": 6e+19}, "seebeck_coefficient_at_that_power_factor_microvolt_per_K": {"300 K": -137, "600 K": -100}}, "gap_of_these_bands_eV": 3.4}, "structure": {"cell": {"a": 6.637, "c": 18.379}, "sites": [["Zn", "9b", 0.0062, 0.3238, 0], ["Al", "3a", 0, 0, 0.165], ["Al", "3a", 0, 0, 0.5028], ["Se", "3a", 0, 0, 0.9435], ["S", "3a", 0, 0, 0.2894], ["S", "3a", 0, 0, 0.6277], ["S", "9b", 0.0244, 0.336, 0.1271]], "relaxed_in": "r²SCAN", "starting_structure": "a calculated one, made by putting other elements into a structure from the Materials Project or the Crystallography Open Database and relaxing it with the learned potential PET-OMat"}, "ground_state": {"method": "r²SCAN", "program": "dft", "energy_above_hull_meV_per_atom": 28, "magnetic_order": "none"}, "notes_on_the_results": {"notes": ["The bands are r²SCAN's, corrected by a fit to HSE06's own levels at 50 k-points. Near the edges the fit misses a point that is left out of it by about 1 meV, on average.", "The bands have a gap of 3.40 eV, against a gap of 2.87 eV in r²SCAN with spin–orbit coupling.", "Within 0.3 eV of their bottom, the conduction bands have minima at Γ (one valley).", "A null Seebeck coefficient at one doping is where the Fermi level would lie over 0.5 eV beyond the gap, which wasn't calculated.", "The highest power factor is sought among the dopings of 10¹⁷ to 10²¹ per cm³ that give the coefficient the carriers' own sign, and leave the Fermi level within 0.5 eV of the gap. At 300, 600 and 900 K it is still rising at one of those limits. At 300 and 600 K its coefficient is under 100 μV/K in size, so the carriers' own conduction of heat would leave a poor thermoelectric."]}, "run_times": {"this_property": ["r²SCAN+SOC single point with band energies, 5 runs (11 atoms, 50 k-points): from 9 s (bands at 4 k-points) to 31 s (bands at 35 k-points) on 16 vCPUs, summing to 1.9 min.", "Gaussian-process model of a hybrid's correction to the bands, 3 runs: 1 to 2 s each on 4 vCPUs (Intel Xeon), summing to 5 s.", "HSE06+SOC single point with band energies, 2 runs (11 atoms, 16 k-points, light settings): 5.2 min (bands at 20 k-points) and 6.8 min (bands at 26 k-points) on 16 vCPUs (Intel Xeon).", "BoltzTraP2, band interpolation and Boltzmann transport (11 atoms, 12 bands, 186 irreducible k-points): 6 s on 4 vCPUs (Intel Xeon).", "BoltzTraP2, band interpolation and search for valleys (11 atoms, 12 bands, 186 irreducible k-points): 3 s on 4 vCPUs (Intel Xeon).", "Together these used 3.7 vCPU-hours."]}}